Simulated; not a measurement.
{"formula": "Sr3Al2Ge4", "space_group": "C2/m", "property": "surface energy and work function", "of": {"face": "(2 0 -1)", "terminations": ["Ge, with Al at 0.69 Å beneath it as cut", "Ge, with Sr at 0.64 Å beneath it as cut"]}, "method": {"name": "r²SCAN on a slab", "program": "dft", "known_error": "In our r²SCAN tests, work functions were 0.2 eV too low on average and up to 0.7 (37 faces of 16 crystals), and five elements' mean surface energies within 21% of measurement; compounds' are untested."}, "notes": ["The surface stress is rough: in our test on one face of a metal, it went from 0.8 to 1.9 N/m with the mesh and the thickness.", "The cut breaks 16.1 Sr–Ge (3.30 to 3.36 Å), 8.0 Sr–Al (3.30 to 3.63 Å) and 2.7 Al–Ge (2.65 Å) bonds per nm², for the two new faces together.", "The slab's two sides differ, so its energy and stress are their means, and any pair of numbers is in the order of the terminations.", "The slab is bare and stoichiometric. A learned potential (PET-OMat) chose its cut and starting positions, from which r²SCAN relaxed it, with its middle held. A reconstruction may have been missed, and no other thickness was tried."], "caution": "The crystal's structure or ground state is in some doubt; see the notes after the results.", "values": {"mean_surface_energy_J_per_m2": 0.85, "work_function_eV": [3.92, 2.99], "mean_tensile_surface_stress_averaged_over_directions_N_per_m": -0.2, "outer_atoms_move_out_from_slab_middle_A": [{"Ge": 0.12}, {"Ge": -0.26}]}, "structure": {"cell": {"a": 12.732, "b": 4.176, "c": 8.881, "beta": 110.5}, "sites": [["Sr", "2a", 0, 0, 0], ["Sr", "4i", 0.3951, 0, 0.3137], ["Al", "4i", 0.2946, 0, 0.6492], ["Ge", "4i", 0.1077, 0, 0.3912], ["Ge", "4i", 0.2882, 0, 0.9444]], "relaxed_in": "r²SCAN", "starting_structure": "a calculated one from the Materials Project", "slab": {"atoms": 27, "thickness_A": 17.8, "surface_cell": {"a": 4.18, "b": 9.17, "gamma": 76.8}}}, "ground_state": {"method": "r²SCAN", "program": "dft", "energy_above_hull_meV_per_atom": 0, "magnetic_order": "none"}, "notes_on_the_results": {"notes": ["Another cut of this face gives 0.85 J/m², as the mean of its two sides.", "Another cut of this face gives 0.96 J/m².", "The remaining notes are on the crystal's structure and ground state.", "The ground state's bands, in r²SCAN, touch or overlap only slightly, and that functional can close a real gap."]}, "run_times": {"this_property": ["The learned potential PET-OMat, first guess at the structure, which DFT may not use (9 atoms): 11 s on 4 vCPUs (AMD EPYC).", "The learned potential PET-OMat, screening and relaxations of candidate slabs, 3 runs (at most 128 atoms): from 32 s (1 face) to 3.3 min (15 faces) on 16 vCPUs (Intel Xeon), summing to 5.0 min.", "r²SCAN relaxation in a fixed cell, 6 runs (cell with vacuum): from 20 s (18 atoms, 81 k-points, 6 steps) to 2.9 min (54 atoms, 20 k-points, 7 steps) on 16 vCPUs (AMD EPYC), summing to 8.7 min.", "r²SCAN single point, 11 runs: from 19 s (9 atoms, 858 k-points) to 3.0 min (54 atoms, 42 k-points, cell with vacuum) on 16 vCPUs (AMD EPYC), summing to 13 min.", "r²SCAN single point with band energies, 2 runs (54 atoms, cell with vacuum): 2.3 min (49 k-points, bands at 20 k-points) and 4.8 min (42 k-points, bands at 17 k-points) on 16 vCPUs (AMD EPYC).", "Together these used 8.9 vCPU-hours.", "These runs were for 6 cuts of its faces together."]}}